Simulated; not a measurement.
{"formula": "Ba4Pt2Ga3", "space_group": "C2/m", "property": "Bader charges", "method": {"name": "r²SCAN, with Bader's analysis of the density", "program": "our DFT code", "known_error": "In our tests on over 100 crystals, our DFT code's and VASP's mean charges of an element differed by 0.01 e in the median, and by about 0.3 e at most, in perchlorates, where our DFT code's match a calculation with all the electrons."}, "notes": ["Sites are numbered by element in the order of the structure's list, and are given only where an element's atoms differ by 0.05 e or more.", "A Bader charge is not an oxidation state: in a salt it's usually smaller, and in an alloy it also counts how the atoms share the space.", "Our own script averages the atoms' charges, and gives any maximum of the density on a bond between two like atoms of a non-metal or metalloid to those atoms.", "Electrons between the atoms, as in an electride, count as an atom's unless the density has a maximum there.", "The values leave out spin–orbit coupling."], "structure": {"cell": {"a": 17.328, "b": 4.188, "c": 7.88, "beta": 108.68}, "sites": [["Ba", "4i", 0.2338, 0, 0.1894], ["Ba", "4i", 0.4217, 0, 0.6049], ["Pt", "4i", 0.4163, 0, 0.0468], ["Ga", "2a", 0, 0, 0], ["Ga", "4i", 0.0956, 0, 0.7746]], "relaxed_in": "r²SCAN", "starting_structure": "a calculated one from the Alexandria database"}, "values": {"mean_charges_e": {"Ba": 0.92, "Pt": -1.4, "Ga": -0.3}, "charges_of_unlike_sites_e": {"Ba1": 0.83, "Ba2": 1.02, "Ga1": 0.13, "Ga2": -0.51}, "mean_basin_volumes_Å3": {"Ba": 34.3, "Pt": 28.9, "Ga": 25.3}}, "ground_state": {"method": "r²SCAN", "program": "our DFT code", "energy_above_hull_meV_per_atom": 103, "magnetic_order": "none"}, "run_times": {"this_property": ["Our DFT code, r²SCAN single point with Bader charges (9 atoms, 405 k-points): 26 s on 16 vCPUs (Intel Xeon)."]}}